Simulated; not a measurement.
{"formula": "SrCaAg2Bi2", "space_group": "P3m1", "property": "spin–orbit splittings at the band edges", "method": {"name": "r²SCAN with spin–orbit coupling", "program": "dft", "known_error": "In our tests on 11 semiconductors with no atom heavier than tellurium, r²SCAN's split-off energies were typically 5% under the measured ones (in Carrier and Wei, arXiv:cond-mat/0403409), while its gaps are usually too narrow, and its spin splittings have had only one test against measurement (Sakano et al., arXiv:1205.3005)."}, "notes": ["The bands, and so the gap, were made self-consistent with spin–orbit coupling, with no atom moved."], "caution": "The crystal's structure or ground state is in some doubt; see the notes after the results.", "values": {"r²SCAN_gap_without_the_coupling_eV": 0.07, "r²SCAN_gap_with_the_coupling_eV": 0.0}, "structure": {"cell": {"a": 4.862, "c": 8.052}, "sites": [["Sr", "1a", 0, 0, 0], ["Ca", "1a", 0, 0, 0.4961], ["Ag", "1b", "1/3", "2/3", 0.3193], ["Ag", "1c", "2/3", "1/3", 0.7793], ["Bi", "1b", "1/3", "2/3", 0.7111], ["Bi", "1c", "2/3", "1/3", 0.2289]], "relaxed_in": "r²SCAN+rVV10", "starting_structure": "a calculated one from the Open Quantum Materials Database"}, "ground_state": {"method": "r²SCAN+rVV10", "program": "dft", "energy_above_hull_meV_per_atom": 3, "magnetic_order": "none"}, "notes_on_the_results": {"notes": ["With the coupling any gap is under 0.05 eV in this functional, so there are no band edges to tell of.", "The remaining notes are on the crystal's structure and ground state.", "In r²SCAN+rVV10, a gap as narrow as this crystal's is often half the real one, or less.", "Spin–orbit coupling takes the ground state's density of states at the Fermi level from 0.00 to 0.03 per eV per atom."]}, "run_times": {"this_property": ["r²SCAN single point, 2 runs (6 atoms): 9 s (75 k-points) and 18 s (600 k-points) on 4 vCPUs (AMD EPYC).", "r²SCAN single point with band energies, 3 runs (6 atoms, 320 k-points): from 13 s (bands at 3 k-points) to 25 s (bands at 161 k-points) on 4 vCPUs (AMD EPYC), summing to 51 s.", "r²SCAN+SOC single point with band energies (6 atoms, 196 k-points, with a search for the band edges over many further k-points): 21 s on 16 vCPUs (AMD EPYC).", "Together these used 11 vCPU-minutes."]}}